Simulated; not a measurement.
{"series": "Sb in the voids of amorphous Ta–Si–N with about 2.5 to 3 Ta to each Si", "what_changes": "the share of N", "about": "These values are gathered from the members' own records, and the series may have further members that aren't given here. A pair of members is compared in the methods that have both. The methods disagree on it if two put it in opposite orders, each by more than any stated margin, and it's otherwise too close to tell if one is within that margin. Signs are counted likewise. A percentage is null where the mean size is within the margin. Agreement between methods doesn't show that they're right.", "quantities": [{"quantity": "the mean solution energy of an extra atom that was put into a void, against its element, in eV", "methods_and_checks": ["Plane-wave PAW DFT, on paths that a learned potential proposed, in cells of 100 to 120 atoms that learned potentials quenched. The other methods are single points on them, and PBEsol's and RPBE's are scaled to their own volumes. This missed its check. It rests on three loose measurements of Cu's activation energy, with a mark of 25% on average. The last probably includes the energy of solution, and our mean top over the element is 58% under it. We found no value that we could use for amorphous Ta–N, Ta–Si–N, Ti–Si–N, W–N or a carbide. In 32 scored cases in metallic glasses the same barrier was on average 53% off, and too low in all. So these single hops' barriers and rates shouldn't be taken for those of long-range diffusion. No solution energy was checked. Sites differ, so in nitrides and carbides a case's mean solution energy has a standard error of about 0.24 eV (34% of its typical size), and its mean barrier one of 0.23 eV (18%). In other hosts those are 0.16 eV (26%) and 0.18 eV (16%)."], "members": [{"member": "amorphous Ta₇₅Si₂₅", "note": "In 3 of 6 places it took a host atom's site. Its record has doubts on 1 of 6 places.", "r²SCAN": 1.81, "PBEsol": 1.62, "RPBE": 1.83}, {"member": "amorphous Ta₅₀Si₂₀N₃₀", "note": "In 3 of 6 places it took a host atom's site. Its record has doubts on 1 of 6 places.", "PBEsol": 1.28, "RPBE": 1.44}, {"member": "amorphous Ta₃₆Si₁₄N₅₀", "note": "Its record has doubts on 3 of 6 places.", "PBEsol": 1.6, "RPBE": 2.3}]}, {"quantity": "the mean barrier of the lowest single hop that was found from where it came to rest, in eV", "methods_and_checks": ["Plane-wave PAW DFT, on paths that a learned potential proposed, in cells of 100 to 120 atoms that learned potentials quenched. The other methods are single points on them, and PBEsol's and RPBE's are scaled to their own volumes. This missed its check. It rests on three loose measurements of Cu's activation energy, with a mark of 25% on average. The last probably includes the energy of solution, and our mean top over the element is 58% under it. We found no value that we could use for amorphous Ta–N, Ta–Si–N, Ti–Si–N, W–N or a carbide. In 32 scored cases in metallic glasses the same barrier was on average 53% off, and too low in all. So these single hops' barriers and rates shouldn't be taken for those of long-range diffusion. No solution energy was checked. Sites differ, so in nitrides and carbides a case's mean solution energy has a standard error of about 0.24 eV (34% of its typical size), and its mean barrier one of 0.23 eV (18%). In other hosts those are 0.16 eV (26%) and 0.18 eV (16%)."], "members": [{"member": "amorphous Ta₇₅Si₂₅", "note": "In 3 of 6 places it took a host atom's site. Its record has doubts on 1 of 6 places.", "PBEsol": 1.74, "RPBE": 1.63}, {"member": "amorphous Ta₅₀Si₂₀N₃₀", "note": "In 3 of 6 places it took a host atom's site. Its record has doubts on 1 of 6 places.", "r²SCAN": 2.17, "PBEsol": 1.87, "RPBE": 1.9}, {"member": "amorphous Ta₃₆Si₁₄N₅₀", "note": "Its record has doubts on 3 of 6 places.", "r²SCAN": 1.89, "PBEsol": 1.7, "RPBE": 1.68}]}, {"quantity": "the mean energy at that hop's top, against the guest's element, in eV", "methods_and_checks": ["Plane-wave PAW DFT, on paths that a learned potential proposed, in cells of 100 to 120 atoms that learned potentials quenched. The other methods are single points on them, and PBEsol's and RPBE's are scaled to their own volumes. This missed its check. It rests on three loose measurements of Cu's activation energy, with a mark of 25% on average. The last probably includes the energy of solution, and our mean top over the element is 58% under it. We found no value that we could use for amorphous Ta–N, Ta–Si–N, Ti–Si–N, W–N or a carbide. In 32 scored cases in metallic glasses the same barrier was on average 53% off, and too low in all. So these single hops' barriers and rates shouldn't be taken for those of long-range diffusion. No solution energy was checked. Sites differ, so in nitrides and carbides a case's mean solution energy has a standard error of about 0.24 eV (34% of its typical size), and its mean barrier one of 0.23 eV (18%). In other hosts those are 0.16 eV (26%) and 0.18 eV (16%)."], "members": [{"member": "amorphous Ta₇₅Si₂₅", "note": "In 3 of 6 places it took a host atom's site. Its record has doubts on 1 of 6 places.", "r²SCAN": 3.61, "PBEsol": 3.35, "RPBE": 3.46}, {"member": "amorphous Ta₅₀Si₂₀N₃₀", "note": "In 3 of 6 places it took a host atom's site. Its record has doubts on 1 of 6 places.", "r²SCAN": 3.59, "PBEsol": 3.15, "RPBE": 3.35}, {"member": "amorphous Ta₃₆Si₁₄N₅₀", "note": "Its record has doubts on 3 of 6 places.", "r²SCAN": 4.22, "PBEsol": 3.3, "RPBE": 3.99}], "agreement": {"margin": 0.05, "all methods": {"on_each_member's_sign": {"agree": 3, "disagree": 0}, "on_each_pair's_order": {"agree": 1, "disagree": 0, "too_close_to_tell": 2}}, "PBEsol against r²SCAN": {"on_each_member's_sign": {"agree": 3, "disagree": 0}, "on_each_pair's_order": {"agree": 1, "disagree": 0, "too_close_to_tell": 2}, "mean_difference": -0.54, "mean_absolute_difference_as_percent_of_the_mean_size": 14.2, "mean_absolute_difference_in_changes_between_members_as_percent_of_their_mean_size": 104.8}, "RPBE against r²SCAN": {"on_each_member's_sign": {"agree": 3, "disagree": 0}, "on_each_pair's_order": {"agree": 2, "disagree": 0, "too_close_to_tell": 1}, "mean_difference": -0.207, "mean_absolute_difference_as_percent_of_the_mean_size": 5.4, "mean_absolute_difference_in_changes_between_members_as_percent_of_their_mean_size": 14.3}}}]}